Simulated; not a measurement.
{"formula": "La2Rh5Zn12", "space_group": "R-3m", "property": "plasma frequency and Fermi velocity", "method": {"name": "r²SCAN", "program": "The DFT code and BoltzTraP2 26.3.1", "known_error": "In our tests on 28 metals, its plasma frequencies missed the measured ones by 13% in the median and were mostly too high, most of all in the magnets Fe and FeSn, at 1.7 and 2.6 times the measured."}, "notes": ["BoltzTraP2 interpolated the bands from 1353 irreducible k-points. The sums over the Fermi surface are at 300 K, without spin–orbit coupling. The plasma frequency is Drude's, unscreened. All electrons are taken to have one mean free path λ, which isn't calculated. Correlations that make electrons heavier are left out."], "values": {"plasma_frequency_eV": 2.72, "rms_fermi_velocity_1e5_m_per_s": 3.22, "resistivity_times_mean_free_path_1e-16_ohm_m2": 22.9, "lowest_plasma_frequency_eV": 2.69, "highest_plasma_frequency_eV": 2.8, "resistivity_times_mean_free_path_along_best_axis_1e-16_ohm_m2": 20.7, "resistivity_times_mean_free_path_along_worst_axis_1e-16_ohm_m2": 24.2}, "structure": {"cell": {"a": 9.072, "c": 13.016}, "sites": [["La", "6c", 0, 0, 0.3251], ["Rh", "6c", 0, 0, 0.1], ["Rh", "9d", 0.5, 0, 0.5], ["Zn", "18f", 0.2834, 0, 0], ["Zn", "18h", 0.1646, 0.8354, 0.1777]], "relaxed_in": "r²SCAN", "starting_structure": "a calculated one from the Alexandria database"}, "ground_state": {"method": "r²SCAN", "program": "dft", "energy_above_hull_meV_per_atom": 94, "magnetic_order": "none"}, "notes_on_the_results": {"notes": ["The plasma frequency is 2.69 eV in the ab plane and 2.80 along c, with a root mean square of 2.72. On their own k-mesh, these sums have 0.44 states per eV and atom at the Fermi level.", "The resistivity times λ is 24.2 × 10⁻¹⁶ Ω m² in the ab plane and 20.7 along c, with a harmonic mean of 22.9."]}, "run_times": {"this_property": ["r²SCAN single point with band energies, 10 runs (19 atoms, 175 k-points): from 14 s (bands at 35 k-points) to 2.6 min (bands at 677 k-points) on 16 vCPUs, summing to 11 min.", "BoltzTraP2, band interpolation and Boltzmann transport, 5 runs (19 atoms, 9 bands): from 3 s (35 irreducible k-points) to 18 s (1,353 irreducible k-points) on 4 vCPUs (AMD EPYC), summing to 33 s.", "Together these used 2.8 vCPU-hours."]}}